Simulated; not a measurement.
{"formula": "GaAs", "space_group": "F-43m", "property": "Pockels effect", "method": {"name": "r²SCAN perturbation theory for χ⁽²⁾, the Raman tensors, the Born charges and the vibrations at Γ, in a clamped cell at 0 K and at low optical frequency", "program": "The DFT code, with our own scripts for combining those by Veithen, Gonze and Ghosez's formula", "known_error": "In our tests on three crystals whose gaps in r²SCAN are under 1.5 eV, CdSe's r was 0.9 times the measured one, GaAs's 1.4 times, and CuCl's had the wrong sign."}, "notes": ["r is in Voigt's notation, with x, y and z along a, b and c. Symmetry gives the entries that aren't listed, and all change sign in the inverted crystal.", "Each largest value is over all polarisations of the light and directions of the field. The field's sense, which isn't given, is the one that makes r positive, and its parts' signs follow that.", "A field E changes the refractive index n by −n³rE/2.", "A direction in square brackets is a lattice vector's."], "values": {"largest_r_pm_per_V": 2.66, "largest_n3r_pm_per_V": 106, "largest_n3r_over_the_permittivity_along_the_field_pm_per_V": 7.77, "of_the_largest_r": {"light_polarised": "along [111]", "field": "along [111]", "electrons_part_pm_per_V": 3.83, "ions_part_pm_per_V": -1.17, "clamped_permittivity_along_the_field": 13.6, "vibrations_that_give_most": [{"frequency_cm-1": 265, "part_pm_per_V": -1.17, "kinetic_energy": "52% on Ga and 48% on As"}]}, "r_pm_per_V": {"r41": -2.31}, "electrons_parts_pm_per_V": {"r41": -3.32}, "ions_parts_pm_per_V": {"r41": 1.01}, "refractive_index": 3.41}, "measured": ["Measured: refractive index 3.42 (at 1250 nm, 298 K).", "Measured: refractive index 3.3 (298 K).", "Measured: refractive index 3.3 (zincblende, 300 K)."], "structure": {"cell": {"a": 5.666}, "sites": [["Ga", "4a", 0, 0, 0], ["As", "4c", 0.25, 0.25, 0.25]], "relaxed_in": "r²SCAN", "starting_structure": "a measured one from the Crystallography Open Database"}, "ground_state": {"method": "r²SCAN", "program": "dft", "energy_above_hull_meV_per_atom": 0, "magnetic_order": "none"}, "notes_on_the_results": {"notes": ["The electrons' response keeps r²SCAN's own gap, which is about 1.0 eV on its k-mesh, though a mesh can miss the band edges. The cell is clamped, as above its acoustic resonances, so the part that a piezoelectric strain adds is left out.", "The product n³r is largest for about the same light and field as r.", "The ratio of n³r to the clamped permittivity along the field is largest for about the same light and field as r.", "The remaining notes are on the crystal's structure and ground state.", "At its size, the gap in r²SCAN is typically 20 to 40% too narrow, by our tests, and can be under half the real one."]}, "run_times": {"this_property": ["r²SCAN DFPT Raman tensors and χ⁽²⁾ with their ground state (2 atoms, 6×6×6 k-mesh, 8×8×8 k-mesh for the field's response in a reduced basis): 36 s on 16 vCPUs (AMD EPYC).", "r²SCAN DFPT Γ-point phonons, permittivity and Born charges with their ground state (2 atoms, 8×8×8 k-mesh, 10×10×10 k-mesh for the field's response in a reduced basis): 42 s on 4 vCPUs (Intel Xeon).", "Together these used 12 vCPU-minutes."]}}